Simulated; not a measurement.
{"formula": "Cs2LiNp2S6", "space_group": "C2/m", "property": "magnetic ground state among collinear orders", "method": {"name": "r²SCAN+rVV10", "program": "dft", "known_error": "On compounds of Ce, Yb and the actinides in our tests, it told rightly whether a magnet has a net moment or is an antiferromagnet in 29 of 41, and gave moments to 30 of 43 that have no magnetic order."}, "notes": ["The moments are spins alone, and a site's is that within a sphere whose radius is about 0.4 of its atom's shortest bond.", "A label such as S1 counts that element's sites, in the structure's order.", "A partly filled 5f shell has several states in r²SCAN, and a calculation can end in one that is up to 0.1 eV per atom above the lowest, with another gap and another ranking of the magnetic orders.", "The moments on neptunium are the spins alone, without the orbital moment, which opposes the spin and is usually as large or larger. The real moments on neptunium, and their order, may be quite different, or they may vanish.", "r²SCAN puts the filled 5f levels of neptunium too high and the empty ones too low, so the real gap may be much wider than r²SCAN's."], "caution": "Some of these results are doubtful; see the notes after them.", "structure": {"cell": {"a": 6.948, "b": 11.816, "c": 8.337, "beta": 104.58}, "sites": [["Cs", "4g", 0, 0.1611, 0], ["Li", "2c", 0, 0, 0.5], ["Np", "4h", 0, 0.3326, 0.5], ["S", "4i", 0.298, 0, 0.3254], ["S", "8j", 0.2268, 0.1744, 0.6754]], "relaxed_in": "r²SCAN+rVV10", "starting_structure": "a calculated one from the Alexandria database"}, "values": {"magnetic_order": "ferromagnetic", "kind_of_order_is_decided_in_this_method": false, "net_moment_μB_per_formula_unit": 5.0, "magnetisation_T": 0.18, "site_moments_μB": {"Np": 2.67, "S1": -0.14, "S2": -0.11}, "list_of_orders_from_another_structure_or_filling": [{"order": "spins opposed in 1/3 of the Np–Np pairs at 3.95 Å and none at 8.38 Å", "energy_meV_per_magnetic_atom": -21}, {"order": "spins opposed in 1/3 of the Np–Np pairs at 3.95 Å and all at 8.38 Å", "energy_meV_per_magnetic_atom": -21}, {"order": "parallel spins", "energy_meV_per_magnetic_atom": 0}, {"order": "spins opposed in none of the Np–Np pairs at 3.95 Å and all at 8.38 Å", "energy_meV_per_magnetic_atom": 0.0}, {"order": "spins opposed in all of the Np–Np pairs at 3.95 Å and none at 8.38 Å", "energy_meV_per_magnetic_atom": 174}]}, "ground_state": {"method": "r²SCAN+rVV10", "program": "dft", "energy_above_hull_meV_per_atom": 71}, "notes_on_the_results": {"notes": ["By their coarse meshes of k-points, the list's energies can be several meV off.", "The magnetic order is undecided, since an order that lay near or below parallel spins in rougher runs has no final run on this structure. The values are for the lowest that has one.", "This is the lowest state found from 13 collinear starts. The list's distances and energies, per Np, are from rougher runs with fewer k-points, on the structure to which parallel spins first relaxed. With the two compared states relaxed and with the full k-points, the best other state lies 21 meV per Np higher. The list leaves out further states, from +8.9 up. In the list, the states at 0 and 0.0 are metals.", "Parallel spins gain 53 meV per Np in another structure, to which an opposed order led. Much of that gain may come from another filling of the f orbitals, and not from the atoms' moves.", "Another order, which lay level with parallel spins in the rougher runs, has no final run on this state's structure. So their lead may be smaller.", "The list is from before parallel spins gained 53 meV per Np, so its differences hold much of that gain, and aren't couplings of the spins.", "Its bands and formation energy have no values with spin–orbit coupling, since the further runs for that didn't find the crystal's gap again, even without the coupling.", "The sizes of their spin moments in μB with the coupling, and in brackets without it, are: Np 2.52 (2.71), net 4.75 (5.00) per formula unit."]}}